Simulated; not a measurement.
{"formula": "Y3Mg3Au2Zn", "space_group": "P-62m", "property": "optical response and colour of a metal", "method": {"name": "r²SCAN", "program": "dft", "known_error": "In our tests on 21 metals, its reflectance near 633 nm missed the measured one by 4 percentage points in the median, but by 19 to 28 in copper, TiN and AuAl₂, and in an earlier test by 38 in VN."}, "notes": ["The spectrum is that of independent particles, without local fields or spin–orbit coupling. The free electrons' damping isn't calculated, but taken as 0.1 eV. The transitions between bands are smeared by 0.1 eV, and their lifetimes, which would smooth peaks and dips, are left out.", "A reflectance is a flat surface's at normal incidence, and the colour is that of its mirror reflection in daylight. They and ε are means over polarisations. The film is free-standing and has that mean ε, and the sunlight is AM1.5G. The sphere is far smaller than the wavelength, and a value for a range is a mean over photon energy. The dip is the lowest clear local minimum from 390 to 750 nm, and its place is only rough.", "r²SCAN puts the filled d bands of Au too high, so any transitions from them begin too low, in a true metal by some tenths of an eV.", "The lowest plasmon is taken as the first energy at which ε₁ rises through zero with an ε₂ under 2, or under 5 if that zero is sharp. The strongest peak of energy loss can lie far higher. Over 8 eV ε₁ often grazes zero, so the plasmon can be many eV wide, and another zero could have counted. Its energy hasn't been tested against measurement."], "values": {"unscreened_plasma_energy_of_free_electrons_eV": 3.72, "least_unscreened_plasma_energy_over_polarisations_eV": 2.77, "polarisation_of_plasmon_and_onset": "along c", "lowest_plasmon_eV": 12.29, "interband_onset_eV": null, "reflectance_percent": {"450 nm": 58, "550 nm": 63, "633 nm": 67, "650 nm": 66}, "permittivity_at_633_nm": {"ε1": -11, "ε2": 19}, "dip_in_reflectance": {"wavelength_nm": 460, "reflectance_percent": 57}, "interband_ε2": {"0.5 eV": 68, "0.75 eV": 44, "1 eV": 29, "1.25 eV": 29, "1.5 eV": 25, "2 eV": 18, "3 eV": 7.7, "5 eV": 6.6}, "plasmonic_quality_−ε1/ε2_at_633_nm": 0.57, "colour_CIELAB": {"L*": 84, "a*": 1, "b*": 4, "C*": 4}, "sunlight_absorbed_by_an_opaque_piece_percent": 34, "daylight_through_a_10_nm_film_percent": 28, "width_of_hyperbolic_range_eV": 0.0, "absorption_of_a_small_sphere_in_water_um2_per_um3": {"400 to 700 nm": 21, "700 to 1350 nm": 5.0}, "mean_interband_ε2_from_800_to_2500_nm": 36}, "structure": {"cell": {"a": 7.623, "c": 4.042}, "sites": [["Y", "3f", 0.4139, 0, 0], ["Mg", "3g", 0.7554, 0, 0.5], ["Au", "2d", "1/3", "2/3", 0.5], ["Zn", "1a", 0, 0, 0]], "relaxed_in": "r²SCAN", "starting_structure": "a calculated one from the Open Quantum Materials Database"}, "ground_state": {"method": "r²SCAN", "program": "dft", "energy_above_hull_meV_per_atom": 0, "magnetic_order": "none"}, "notes_on_the_results": {"notes": ["The free electrons' plasma energy is 3.72 eV (2.8 across c and 5.1 along c). The plasmon is given for light polarised along c, where the crystal conducts best. That polarisation's ε₁ first rises through zero at 4.13 eV, but with an ε₂ of 3.4 that is too damped to count as a plasmon. With such a loss a zero counts only if its width is under a fifth of its energy, and this one's width is 1.04 eV. The lowest zero that is sharp, or has little loss, is the plasmon at 12.29 eV.", "Up to 8 eV, the mean ε₂ of the transitions between bands has a local peak of 6.6 at 5.0 eV. For light polarised along c, the ε₂ of the transitions between bands is already over 1 at 0.3 eV, the lowest energy that is looked at, so no onset is given. A clear window, in which it stays under 1 just above the plasmon, is looked for only where the plasmon lies under 5 eV.", "At 633 nm, depending on the polarisation, it reflects 66% across c and 68% along c, a contrast of 2 points.", "Between 0.5 and 5 eV, a small sphere of it in water absorbs with its most prominent peak at 3.64 eV, where its cross-section for each volume is 102 μm² per μm³ and ε is −3.4 + 3.7i for the polarisation that absorbs most. The sphere's plasmon needs ε₁ near −3.5 and a small ε₂.", "From 4.86 eV to 4.99 eV, ε₁ is negative for one polarisation and positive for another, and that is the widest of several such stretches. But to count as hyperbolic it has to be larger in size than ε₂ in both, and no such range is 0.05 eV wide. Within that stretch it comes nearest at 4.95 eV, where ε is −0.43 + 5.9i across c and 0.65 + 7.9i along c."]}, "run_times": {"this_property": ["r²SCAN single point with independent-particle optics (9 atoms, 396 k-points, 73 empty bands, k·p interpolation between the k-points): 33 min on 4 vCPUs (AMD EPYC)."]}}